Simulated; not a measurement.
{"formula": "TaAu2Zn", "space_group": "P4/mmm", "property": "orbital make-up of the electronic states", "method": {"name": "r²SCAN, with Löwdin's projections of the states", "program": "our DFT code", "known_error": "In our tests on 61 crystals, our DFT code and VASP agreed within 0.05 eV on a centre and 1 point on a share nine times in ten, but another choice of orbitals often changes a share by 10 to 60% of itself, and typically moves a centre by 0.1 eV, or by 0.3 for an early metal's d and 0.7 for a metal's p."}, "notes": ["Our DFT code projects the states on free atoms' orbitals, made orthogonal by Löwdin's method, and our own script averages over energy, so counts and shares are approximate.", "A shell's centre is the mean energy of the middle 80% of its filled states, over all its element's atoms, and its marks are the means around their 10% and 90% points. Its count includes its share of the bonds, so a formally empty shell has one too.", "In our tests against measurement (in arXiv:1505.05245 and arXiv:2007.11150), r²SCAN put the d states of Zn and Cd 1.6 to 3.2 eV too high.", "Energies are from the Fermi level, and states are counted down to −12 eV, or −17 for Ta 5d and Zn 3d. A shell may have gaps between its marks, so its centre is a mean and needn't be a level. Weight in a distant band can pull a mark far out, and the centre too.", "Densities of states are of both spins, and are converged to about 5%, except beside narrow peaks and in dips. Those at the Fermi level are averaged over about 0.1 eV, so beside a steep edge they take in its tail.", "The rest of the states lies in shells that aren't named, such as most elements' outer s, or in no orbital, as between the atoms. Most metals' empty p shells aren't projected on, so their neighbours' counts and shares take in part of that weight.", "These states are calculated without spin–orbit coupling, which would split Au 5d and Ta 5d."], "structure": {"cell": {"a": 2.955, "c": 7.548}, "sites": [["Ta", "1a", 0, 0, 0], ["Au", "2h", 0.5, 0.5, 0.2622], ["Zn", "1b", 0, 0, 0.5]], "relaxed_in": "r²SCAN", "starting_structure": "a calculated one from the Alexandria database"}, "values": {"filled_shells": {"Ta 5d": {"electrons_per_atom": 4.1, "centre_eV": -2.51, "lower_mark_eV": -6.3, "upper_mark_eV": -0.3}, "Au 5d": {"electrons_per_atom": 9.6, "centre_eV": -5.35, "lower_mark_eV": -7.0, "upper_mark_eV": -3.5}, "Zn 3d": {"electrons_per_atom": 10.0, "centre_eV": -7.82, "lower_mark_eV": -8.2, "upper_mark_eV": -6.6}}, "states_at_the_fermi_level_per_eV_per_atom": 0.62, "mean_states_per_eV_per_atom_in_ranges_from_the_fermi_level": {"−1.5 to 0 eV": 0.56, "−0.3 to 0 eV": 0.58, "0 to 0.3 eV": 0.54, "0 to 1.5 eV": 0.4}, "shares_at_the_fermi_level_percent": {"Ta 5d": 57, "Au 5d": 13, "the rest": 30}, "states_at_the_fermi_level_per_eV_per_atom_of_its_element": {"Ta 5d": 1.42, "Au 5d": 0.16, "Zn 3d": 0.007}}, "ground_state": {"method": "r²SCAN", "program": "our DFT code", "energy_above_hull_meV_per_atom": 58, "magnetic_order": "none"}, "notes_on_the_results": {"notes": ["Within 1.5 eV of the Fermi level the density of states, per eV and atom and averaged over about 0.1 eV, is highest (0.70) at −1.25 eV. It stays above half of that from −2.38 to +0.47 eV, which reaches beyond those 1.5 eV. Within 1.5 eV of the Fermi level it is lowest (0.31) at +0.70 eV."]}, "run_times": {"this_property": ["Our DFT code, r²SCAN single point with density of states (4 atoms, 720 k-points, 4,356-point k-mesh for the density of states): 25 s on 4 vCPUs (AMD EPYC)."]}}